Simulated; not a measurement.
{"formula": "LiScMo2O8", "space_group": "P-3m1", "property": "relaxed structure and formation energy", "method": {"name": "r²SCAN", "program": "dft", "known_error": "On oxides and halides in our tests, it missed measured formation enthalpies by 0.07 eV per atom and volumes by 1% on average. Its competing phases and elements may have used any of our builds. Put on one zero, their energies agreed within 0.13 meV per atom in nine of ten, but about one magnetic run in fifty ended in another state."}, "notes": ["A learned potential took the relaxation's first steps, and DFT finished it. No distortion of lower symmetry was looked for, except any that an order of spins or orbitals brings, so the crystal may be unstable against one.", "The hull is built from a list of measured and predicted phases of these elements, in the same method. Most of those were relaxed by a learned potential and then loosely by DFT, which in a few left the potential's cell as it was.", "In our tests the cohesive energies of 22 transition metals missed by 0.4 eV per atom on average, and a compound carries its elements' errors in proportion.", "A label such as O1 counts that element's sites, in the structure's order.", "The formation energy is relative to bcc Li, hcp Sc (ferromagnetic in r²SCAN, unlike the real metal; the moments lower that metal by about 40 meV per Sc atom), bcc Mo and O₂ molecules.", "Our list of phases has no other structure of this formula, so none was compared.", "In a wide-gap oxide of Ti, V, Nb, Ta, Mo or W, the gap in r²SCAN is typically 0 to 15% below the measured edge of absorption, by our tests."], "values": {"formation_energy_eV_per_atom": -2.517, "energy_above_hull_meV_per_atom": 50, "cohesive_energy_eV_per_atom": 5.82, "band_gap_eV": 4.11, "gap_is_direct": true, "least_direct_gap_eV": 4.11, "density_g_per_cm3": 3.66, "volume_Å3_per_atom": 14.04, "magnetic_order": "none", "dimensions_of_bonding": 3, "is_polar": false, "nearest_neighbours_Å": {"Mo–O": 1.7, "Sc–O": 2.09, "Li–O": 2.28}, "neighbours": {"Li": "6 O at 2.28 Å [LiO₆ octahedron, angles 76 to 104°]", "Sc": "6 O at 2.09 Å [ScO₆ octahedron, angles 85 to 95°]", "Mo": "4 O (1 at 1.70 and 3 at 1.79 Å) [MoO₄ tetrahedron]", "O1": "1 Mo at 1.70 Å", "O2": "1 Mo at 1.79 Å, 1 Sc at 2.09 Å and 1 Li at 2.28 Å"}, "shortest_distances_of_other_pairs_Å": {"Li–Sc": 2.91, "Li–Mo": 3.51, "Sc–Mo": 3.8, "Mo–Mo": 3.98}, "lowest_mixture_of_other_formulas": [{"formula": "Sc2Mo3O12", "space_group": "Pbcn", "share_of_atoms": 0.708, "formation_energy_eV_per_atom": -2.667, "structure_is_from": "the Materials Project"}, {"formula": "Li2MoO4", "space_group": "R-3", "share_of_atoms": 0.292, "formation_energy_eV_per_atom": -2.323, "structure_is_from": "the Materials Project"}], "energy_above_that_mixture_meV_per_atom": 50}, "measured": ["Measured on LiSc(MoO4)2 (phase not stated): density 3.5 g/cm³ (single crystal)."], "structure": {"cell": {"a": 5.78, "c": 5.823}, "sites": [["Li", "1a", 0, 0, 0], ["Sc", "1b", 0, 0, 0.5], ["Mo", "2d", "1/3", "2/3", 0.1862], ["O", "2d", "1/3", "2/3", 0.8941], ["O", "6i", 0.1619, 0.8381, 0.2743]], "relaxed_in": "r²SCAN", "before_relaxation": {"source": "a calculated one from the Open Quantum Materials Database", "space_group": "P-3m1", "cell": {"a": 5.777, "c": 5.669}, "sites": [["Li", "1a", 0, 0, 0], ["Sc", "1b", 0, 0, 0.5], ["Mo", "2d", "1/3", "2/3", 0.1768], ["O", "2d", "1/3", "2/3", 0.8722], ["O", "6i", 0.1604, 0.8396, 0.2674]]}}, "notes_on_the_results": {"notes": ["Through its 6 O, Li shares faces with 2 Sc, and corners with 6 Mo. Through its 6 O, Sc shares faces with 2 Li, and corners with 6 Mo. Through its 4 O, Mo shares corners with 3 Li and 3 Sc.", "No moments survive from a start with parallel spins.", "The band gap is direct, at Γ. The valence bands are as high at a point near k = (0.44, 0, 0.15), to within 0.01 eV. The conduction bands are as low at A, to within 0.01 eV. Here k is in the reciprocal axes of the conventional cell."]}, "run_times": {"relaxation_and_ground_state": ["The learned potential PET-MAD, first guess at the structure, which DFT may not use (12 atoms): 14 s on 4 vCPUs (AMD EPYC).", "r²SCAN single point, 2 runs (12 atoms): 10 s (4×4×4 k-mesh, spin-polarised) and 11 s (336 k-points) on 4 vCPUs (Intel Xeon).", "r²SCAN relaxation (12 atoms, 4×4×4 k-mesh, 6 steps): 12 s on 4 vCPUs (Intel Xeon).", "r²SCAN single point with band energies, 3 runs (12 atoms, 4×4×4 k-mesh): from 5 s (bands at 58 k-points) to 11 s (bands at 24 k-points) on 4 vCPUs, summing to 25 s.", "Together these used 4.8 vCPU-minutes."]}}